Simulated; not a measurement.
{"formula": "Y4AuS2", "space_group": "Cmcm", "property": "Mössbauer parameters", "of": {"nucleus": "197Au"}, "method": {"name": "r²SCAN", "program": "dft", "known_error": "Those of linear gold(I) were 11 to 38% too small, and those of square-planar gold(III) up to 1.9 mm/s off, most of all where the measured one is near zero."}, "notes": ["Spin–orbit coupling is left out, which can move the gradients at and beside Au. In our tests it moved some heavy elements' by next to nothing, and Bi's in Bi₂Se₃ by over half.", "The line was fitted to shifts from −1.47 to +2.45 mm/s, so one outside that range may be further off."], "structure": {"cell": {"a": 3.883, "b": 12.815, "c": 13.61}, "sites": [["Y", "4a", 0, 0, 0], ["Y", "4c", 0, 0.4406, 0.25], ["Y", "8f", 0, 0.2749, 0.6215], ["Au", "4c", 0, 0.1121, 0.25], ["S", "8f", 0, 0.363, 0.0598]], "relaxed_in": "r²SCAN", "starting_structure": "a calculated one from the Alexandria database"}, "values": {"sites": {"Au": {"isomer_shift_mm_per_s": null, "quadrupole_splitting_mm_per_s": -2.63, "Vzz_1e21_V_per_m2": -22.6, "asymmetry": 0.79, "Vzz_axis": "along c"}}}, "ground_state": {"method": "r²SCAN", "program": "dft", "energy_above_hull_meV_per_atom": 2, "magnetic_order": "none"}, "notes_on_the_results": {"notes": ["The parameters are for atoms at rest. Velocities are for the γ ray of 77.3 keV. The splitting has the sign of eQVzz, for the ground level's tabulated quadrupole moment Q of +547 mb (Stone, IAEA, INDC(NDS)-0833, 2021).", "At Au the isomer shift comes out as +6.62 mm/s.", "By Löwdin's projections in the DFT code, Au's d orbitals hold 9.53 electrons, and dxy + dx²−y² − (dxz + dyz)/2 − dz² is −0.01, with z along the axis of Vzz. These counts move charge from anions to cations, so they compare only between sites with like neighbours, and to about 0.03 electron. A positive imbalance makes Vzz more positive, but uneven p orbitals, which aren't counted, often outweigh it.", "The isomer shift is against a source in Pt, from the density at the nucleus by a straight line that is fitted to the measured shifts of 12 sites. It misses those by nearly a fifth of their range, so the shift isn't given as a value."]}, "run_times": {"this_property": ["r²SCAN single point with electric field gradients (14 atoms, 640 k-points): 2.8 min on 4 vCPUs (Intel Xeon).", "r²SCAN single point with electric field gradients on a coarser k-mesh as a check (14 atoms, 324 k-points): 97 s on 4 vCPUs (Intel Xeon).", "r²SCAN single point (14 atoms, 324 k-points): 17 s on 16 vCPUs (AMD EPYC).", "Together these used 22 vCPU-minutes."]}}